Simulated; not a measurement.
{"formula": "Zn2MnN3", "space_group": "Cmc2_1", "property": "magnetic ordering temperature, exchange couplings and magnons", "method": {"name": "r²SCAN fit to collinear orders' energies, with a classical Monte Carlo", "program": "The DFT code and UppASD 6.0.2", "known_error": "On insulators in our tests, it came within a quarter of the measured ordering temperature for 8 of 17, and was mostly too high."}, "notes": ["These values belong to the calculated collinear order, which may well not be the real one, and another order would have others.", "The couplings are from the energies of collinear orders, with the relaxed crystal held. 15 runs were made, in cells of up to 24 atoms. The k-meshes have 64 to 128 points.", "The Curie–Weiss temperature is much rougher than an ordering temperature, and can have the wrong sign where couplings compete.", "A coupling's neighbours are the number of such pairs that an atom of its first site has, on average.", "With the same couplings, quantum spins S would have mean-field and Curie–Weiss temperatures (S + 1)/S times as large as these classical ones.", "For Cr, Mn, Fe and Ni, r²SCAN's couplings are about 1.2 to 2.2 times too strong (judging by Alaei et al., arXiv:2504.15764). Classical spins order too low, which partly hides that in the temperature.", "The remaining notes are on the crystal's structure and ground state.", "r²SCAN can choose the wrong magnetic order, or give one to a crystal that really has none."], "caution": "Some of these results are doubtful; see the notes after them.", "structure": {"cell": {"a": 9.449, "b": 5.494, "c": 5.17}, "sites": [["Zn", "8b", 0.1647, 0.1677, 0], ["Mn", "4a", 0, 0.3343, 0.4875], ["N", "4a", 0, 0.3613, 0.8431], ["N", "8b", 0.1522, 0.1814, 0.3894]], "relaxed_in": "r²SCAN", "starting_structure": "a calculated one from the Alexandria database"}, "values": {"neel_temperature_K": 63, "mean_field_temperature_K": 234, "curie_weiss_temperature_K": 190, "model_keeps_the_order": null, "magnon_bandwidth_meV": null, "mean_spins_with_what_they_induce_μB": {"Mn": 2.0}, "chief_couplings": [{"pair": "Mn–Mn", "distance_Å": 3.16, "neighbours": 2, "spins": "parallel", "J_meV": 28.7}, {"pair": "Mn–Mn", "distance_Å": 4.49, "neighbours": 2, "spins": "opposed", "J_meV": -2.3}, {"pair": "Mn–Mn", "distance_Å": 5.17, "neighbours": 2, "spins": "parallel", "J_meV": -1.4}, {"pair": "Mn–Mn", "distance_Å": 5.46, "neighbours": 4, "spins": "half opposed", "J_meV": 1.0}, {"pair": "Mn–Mn", "distance_Å": 5.46, "neighbours": 4, "spins": "half opposed", "J_meV": -0.8}, {"pair": "Mn–Mn", "distance_Å": 5.49, "neighbours": 2, "spins": "opposed", "J_meV": -0.7}]}, "ground_state": {"method": "r²SCAN", "program": "dft", "energy_above_hull_meV_per_atom": 40, "magnetic_order": "antiferromagnetic"}, "notes_on_the_results": {"notes": ["They are fitted to E = −Σ J e·e over pairs of unit vectors, so a positive J favours parallel spins. There are 6 couplings, out to 5.5 Å, which take in those of longer bonds. The fit misses the energies by 0.37 meV per spin, where those energies span 62 meV per spin.", "All of one atom's couplings add up to: Mn +60.4 meV. In such a sum each counts as positive where it favours this order. In the model, parallel spins lie 5.6 meV per spin above this order, with the structure held.", "Cooled in UppASD, the model ends in a spiral or canted state, 0.05 meV per spin below this order. That gain is 0.2% of the cooled state's energy. In that state the Mn–Mn pairs at 5.46 Å that are opposed in this order have a mean cosine of +0.08, and the Mn–Mn pairs at 5.46 Å that are parallel in this order have a mean cosine of −0.03. The gain is under twice what the fit misses its own energies by, so it doesn't show which state is really lower.", "In a classical Monte Carlo (UppASD) the cooled state orders at 63 K, against 234 K in mean field. That state isn't the collinear order that was calculated, but is nearly level with it and has no net moment either, so its temperatures are taken for the crystal's. In one direction its order has next to no stiffness, since its layers or chains are hardly coupled or since couplings cancel, and a lone layer or chain of such spins never quite orders. So the Monte Carlo's figure is only an estimate: the temperature at which the order spreads across the finite sample that was simulated, or across one of its layers. Whether and where the real crystal orders would depend on its anisotropy and on quantum fluctuations, which are left out.", "The remaining notes are on the crystal's structure and ground state.", "Without a U, the gap in r²SCAN of a compound with moments on an open d shell can be several times too narrow."]}, "run_times": {"this_property": ["r²SCAN single point, 10 runs (24 atoms, spin-polarised): from 10 s to 21 s (both of those: 81 k-points) on 16 vCPUs (AMD EPYC), summing to 2.6 min.", "r²SCAN single point, 5 runs (spin-polarised): from 11 s (12 atoms, 128 k-points) to 35 s (24 atoms, 64 k-points) on 4 vCPUs (AMD EPYC), summing to 1.9 min.", "UppASD, classical Heisenberg Monte Carlo temperature scan with the model's ground state and spin waves (4 spins and 32 couplings per cell, supercells of some thousands of spins): 2.6 min on 16 vCPUs (AMD EPYC).", "Together these used 91 vCPU-minutes."]}}